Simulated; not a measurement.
{"formula": "C5H6OS", "space_group": "P2_12_12_1", "property": "refractive index and optical absorption", "method": {"name": "r²SCAN+rVV10 by independent particles, moved to HSE06's gap, without excitons, local fields, phonons or spin–orbit coupling", "program": "dft", "known_error": "In our tests on three crystals of molecules or rare-gas atoms the refractive index was 6 to 9% too high, partly because their relaxed cells are denser than the measured ones."}, "notes": ["Local fields, which are strong in a molecule or a molecular ion, would lower the index most along its bonds, and can halve the birefringence, though they hardly changed a carbonate's.", "The onsets rest on HSE06's gap, which is too narrow in such crystals, and leave out excitons, which lower a real edge and so take back much of that error, or reverse it. In our two tests, that gap lay 0.3 and 0.4 eV above the measured edge of absorption.", "Coordinates of k are in the reciprocal axes of the conventional cell.", "The remaining notes are on the crystal's structure and ground state.", "In a crystal of molecules, the gap in r²SCAN+rVV10 was typically 35 to 45% narrower than by G₀W₀ in our tests."], "structure": {"cell": {"a": 6.542, "b": 6.971, "c": 11.465}, "sites": [["C", "4a", 0.0244, 0.1222, 0.3044], ["C", "4a", 0.0892, 0.0042, 0.393], ["C", "4a", 0.1393, 0.0268, 0.7656], ["C", "4a", 0.1985, 0.5688, 0.9913], ["C", "4a", 0.217, 0.0813, 0.8712], ["H", "4a", -0.0034, 0.0703, 0.7266], ["H", "4a", 0.1138, 0.7058, 0.2021], ["H", "4a", 0.1699, 0.7235, 0.9898], ["H", "4a", 0.1408, 0.1775, 0.9313], ["H", "4a", 0.1941, 0.4653, 0.5615], ["H", "4a", 0.2628, 0.5232, 0.9082], ["O", "4a", 0.0114, 0.4664, 0.0061], ["S", "4a", 0.2004, 0.127, 0.1936]], "relaxed_in": "r²SCAN+rVV10", "starting_structure": "a measured one from the Crystallography Open Database"}, "values": {"refractive_index_at_long_wavelengths": 1.76, "electronic_permittivity": 3.11, "refractive_index_at_589_nm": 1.8, "refractive_index_at_589_nm_by_polarisation": {"along a": 1.8, "along b": 1.72, "along c": 1.89}, "birefringence_at_long_wavelengths": 0.156, "birefringence_at_589_nm": 0.172, "abbe_number": 26, "onset_of_direct_absorption_at_1_per_μm_eV": 4.56, "onset_above_band_gap_eV": 0.05, "onset_of_direct_absorption_at_10_per_μm_eV": 4.6, "direct_absorption_at_589_nm_per_μm": 0, "efficiency_of_an_ideal_solar_cell_0.5_μm_thick_by_direct_absorption_percent": 0.0}, "ground_state": {"method": "r²SCAN+rVV10", "program": "dft", "energy_above_hull_meV_per_atom": 227, "magnetic_order": "none"}, "notes_on_the_results": {"notes": ["Every transition is moved up by 0.84 eV, which makes the least direct gap 4.56 eV, as in HSE06. The band gap in HSE06 is 4.51 eV, and without phonons nothing is absorbed between the two.", "The transition across r²SCAN+rVV10's least direct gap, at a point near k = (0.44, 0, 0), is weak: its Kane energy 2|p|²/m is 0.65 eV, as a mean over polarisations (1.3 along a, 0.06 along b and 0.58 along c). Several states lie at each end, and the Kane energy is summed over those at one end. The first transition at that point whose mean Kane energy is 1 eV or more lies 1.13 eV higher. But absorption is strong just above that gap, so the transition across the least direct gap doesn't describe the edge.", "The polarisations' onsets lie close together: their spread, from where one reaches 1 per μm to where all do, is 0.01 eV.", "Up to 12 eV, the mean ε₂, smoothed by 0.1 eV, has peaks of 2.3 at 5.1 eV, 3.4 at 5.9 eV, 2.9 at 7.7 eV and 2.2 at 9.2 eV."]}, "run_times": {"this_property": ["HSE06 single point with band energies (52 atoms, 12 k-points, bands at 8 k-points): 54 s on 16 vCPUs (Intel Xeon).", "r²SCAN+rVV10 single point with independent-particle optics (52 atoms, 36 k-points, 18-point k-mesh for the optics, 203 bands, k·p interpolation between the k-points): 53 s on 16 vCPUs (Intel Xeon).", "r²SCAN+rVV10 single point with independent-particle optics (52 atoms, 36 k-points, 1 k-point for the optics, 79 empty bands): 27 s on 16 vCPUs (Intel Xeon).", "Together these used 36 vCPU-minutes."]}}